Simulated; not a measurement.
{"formula": "Nb2Fe3Si", "space_group": "P6_3/mmc", "property": "orbital make-up of the electronic states", "method": {"name": "r²SCAN, with Löwdin's projections of the states", "program": "our DFT code", "known_error": "In our tests on 61 crystals, our DFT code and VASP agreed within 0.05 eV on a centre and 1 point on a share nine times in ten, but another choice of orbitals often changes a share by 10 to 60% of itself, and typically moves a centre by 0.1 eV, or by 0.3 for an early metal's d and 0.7 for a metal's p."}, "notes": ["Our DFT code projects the states on free atoms' orbitals, made orthogonal by Löwdin's method, and our own script averages over energy, so counts and shares are approximate.", "A shell's centre is the mean energy of the middle 80% of its filled states, over all its element's atoms, and its marks are the means around their 10% and 90% points. Its count includes its share of the bonds, so a formally empty shell has one too.", "Energies are from the Fermi level, and states are counted down to −12 eV, or −17 for Nb 4d and Si 3p. A shell may have gaps between its marks, so its centre is a mean and needn't be a level. Weight in a distant band can pull a mark far out, and the centre too.", "Densities of states are of both spins, and are converged to about 5%, except beside narrow peaks and in dips. Those at the Fermi level are averaged over about 0.1 eV, so beside a steep edge they take in its tail.", "The rest of the states lies in shells that aren't named, such as most elements' outer s, or in no orbital, as between the atoms. Most metals' empty p shells aren't projected on, so their neighbours' counts and shares take in part of that weight.", "The remaining notes are on the crystal's structure and ground state.", "r²SCAN can give a metal moments that are too large, or that the real one lacks, and can choose the wrong order."], "values": {"filled_shells": {"Nb 4d": {"electrons_per_atom": 4.4, "centre_eV": -2.4, "lower_mark_eV": -5.2, "upper_mark_eV": -0.4}, "Fe 3d": {"electrons_per_atom": 6.7, "centre_eV": -2.72, "lower_mark_eV": -4.6, "upper_mark_eV": -1.0}, "Si 3p": {"electrons_per_atom": 3.1, "centre_eV": -4.11, "lower_mark_eV": -6.3, "upper_mark_eV": -1.3}}, "states_at_the_fermi_level_per_eV_per_atom": 0.94, "mean_states_per_eV_per_atom_in_ranges_from_the_fermi_level": {"−1.5 to 0 eV": 0.77, "−0.3 to 0 eV": 0.77, "0 to 0.3 eV": 0.78, "0 to 1.5 eV": 0.85}, "shares_at_the_fermi_level_percent": {"Nb 4d": 45, "Fe 3d": 43, "Si 3p": 3, "the rest": 8}, "states_at_the_fermi_level_per_eV_per_atom_of_its_element": {"Nb 4d": 1.27, "Fe 3d": 0.81, "Si 3p": 0.17}}, "structure": {"cell": {"a": 4.821, "c": 7.979}, "sites": [["Nb", "4f", "1/3", "2/3", 0.0616], ["Fe", "6h", 0.8304, 0.6608, 0.25], ["Si", "2a", 0, 0, 0]], "relaxed_in": "r²SCAN", "starting_structure": "a calculated one, made by putting other elements into a structure from the Materials Project or the Crystallography Open Database and relaxing it with the learned potential PET-OMat"}, "ground_state": {"method": "r²SCAN", "program": "our DFT code", "energy_above_hull_meV_per_atom": 0, "magnetic_order": "antiferromagnetic"}, "notes_on_the_results": {"notes": ["Within 1.5 eV of the Fermi level the density of states, per eV and atom and averaged over about 0.1 eV, is highest (1.95) at the lower end of that range. Within 1.5 eV of the Fermi level it is lowest (0.42) at −0.95 eV."]}, "run_times": {"this_property": ["Our DFT code, r²SCAN single point with density of states (12 atoms, 405 k-points, 2,304-point k-mesh for the density of states, spin-polarised): 66 s on 16 vCPUs (AMD EPYC)."]}}